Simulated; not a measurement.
{"property": "capture of carriers at a defect's level", "host": "4H-SiC", "formula": "SiC", "space_group": "P6_3mc", "defect": "As on a site of Si next to an interstitial C", "symbol": "As_Si–C_i", "level": "(+2/+1)", "lies_on": "the quasi-cubic site of Si", "method": "Every value is calculated by DFT, and not measured, in our plane-wave PAW DFT code. Each is under its method's name: the screened hybrid HSE06; DD-r²SCAN, which is r²SCAN with a share of 1/ε∞ = 0.151 of unscreened exact exchange; the middle-range hybrid HISS; or plain r²SCAN, whose gap is too narrow. The cell has 160 sites, on r²SCAN's lattice, with a shifted 2×2×2 k-mesh and smooth cutoffs centred on 390 eV (HSE06, DD-r²SCAN, HISS and r²SCAN). Each charge's start came from a search of many sites, shapes and spins in r²SCAN and HSE06, on an earlier build. HSE06 relaxed those starts. To find two states that a downhill path joins, one charge's structure is then given the other charge and relaxed. Each method relaxed both states at those spins, and followed each along the line through the minima, with closed shells kept unpolarised. Lower electronic states were searched for at both minima's structures, and not at the other points. The points take a looser SCF tolerance than the default, which moved a test's energy by under 0.2 meV. Where the carrier leaves its orbital on the defect, the difference of the two curves is extended as a straight line. Levels have Kumagai and Oba's correction (Phys. Rev. B 89, 195205), and count from that method's own band edges. The ions beyond the cell are added, as a second vibration that a point charge displaces, to the relaxation energies, Huang–Rhys factors, light, barriers and cross-sections. Cross-sections follow Alkauskas, Yan and Van de Walle (Phys. Rev. B 90, 075202), on each method's anharmonic curves. All take HSE06's electron–phonon coupling with the bands within 26 meV of the edge, uncorrected for the cell's charge, and a point charge's Sommerfeld factor at HSE06's harmonic mean mass. That analysis is by our own code. There is no spin–orbit coupling, dispersion term, vibrational entropy or narrowing of the gap by vibrations.", "lab_check": {"result": "This kind missed most of the marks that were set before it was compared with measurements. Only its levels passed. The figures are HSE06's, mostly for Si, Ge and GaN, and no gate oxide or silicon nitride was checked.", "levels": "Passed in HSE06 and DD-r²SCAN, and missed in the other two. 55 of 57 were found, and missed by 0.13 eV on average (10% of the gap), and by up to 0.67. DD-r²SCAN's missed by 0.13, HISS's by 0.18 and r²SCAN's by 0.28. Differences within a host missed by 0.14 eV, which is 90% of their mean size, though those over 0.2 eV had the right sign in 93% of pairs. The only three in oxides (Ga₂O₃ and ZnO) were all about 0.4 eV too shallow (34 to 71% of their depth). HSE06's gaps of GaN and AlN are 8% too narrow, and the other hybrids' 5 to 16% too wide. Oxides' gaps may be further off.", "relaxation_energies": "Missed. 20 were too large by 0.17 eV on average (53% of the measured mean), as an offset and not a factor, and the other hybrids' were larger still. In GaN about 0.07 eV of that comes from how the measured ones are defined. Changes within a host were good to 28%, and those over 0.1 eV had the right sign in 96% of pairs. Ten phonon energies were 37% too low, largely as they leave out the ions beyond the cell.", "light": "Missed. All 16 energies were too low, by 0.45 eV on average (17%; DD-r²SCAN's missed by 12% and HISS's by 11%) and by up to 1.3 in ZnO, though changes over 0.2 eV within a host all had the right sign. Ten widths in GaN were within 11% on average, but their order was unreliable.", "cross_sections": "Missed badly. 30 of 44 got a value. The 16 that release under three times their relaxation energy were off by a median factor of 10, and by up to 10⁵. The other 14 were off by a median factor of about 6,000, and by up to 10¹⁰ or more, nearly all too low, as were all 7 at attractive centres.", "barriers": "Missed. The cross-sections' own had a value for only 11, which missed by 0.02 eV on average, or as much as their size. Of the 16 classical barriers on the curves, 8 were under 0.1 eV, and the rest were 0.12 to 2.3 eV. So a high barrier or a small cross-section here doesn't show that the real capture is slow."}, "known_error": "A random sample, of 69 levels of 25 defects, was repeated in HSE06 in a cell about twice as large, at one k-point. In gaps over 2 eV the levels moved by 0.3% of the gap on average, the relaxation energies by 1.5% of their mean and the barriers by 5% of theirs. In narrower gaps those were 1.3%, 7% and 27%, the last mostly in a few cases. Cross-sections typically moved under twofold, but at worst by over 10⁵ (in Ge). By the later, fuller set of those repeats, about one in nine distances between the minima, and one in seven Huang–Rhys factors, moved by 10% or more. Searching 26 crossings in all coordinates changed their barriers by about 20% of their mean, and lowered 5 by over 0.1 eV. In a small cell, VASP's HSE06 repeated 172 sums of the two relaxation energies to 0.3% of their mean in the wider gaps, and to 0.5% in the narrower. In one more it ended in another electronic state, and was 55% higher. A barrier that rests on an extended curve is rough. Searching 61 defects again, with three times the random moves, found a lower state at 7 of their 183 stable charges (4%).", "definitions": "Q is the mass-weighted distance along the straight line from the higher charge's minimum (x = 0) to the lower's (x = 1). A charge's relaxation energy is its energy at the other's structure above its own minimum. Its phonon energy is from the cell's curvature along Q about that minimum, and its Huang–Rhys factor counts the phonons in its relaxation. A barrier on the curves is the least classical energy at which the two states meet, with the carrier at its band's edge. Tunnelling or a crossing off the line can make a real activation energy far lower, and a repulsive centre's field adds to it. Marcus's is (released − λ)²/4λ, for the mean relaxation energy λ, where the two are within twofold. A capture is inverted if it releases more than the final charge's relaxation energy. Light's energies are vertical ones, between the level and that band's edge. They're given where they lie in the gap and both charges keep the carrier on the defect, and don't show that it glows. A width is at half height, for a Gaussian. It takes one vibration along the line for all those in the cell, and so is narrower than they would give wherever soft and stiff ones both take part. A cross-section is for direct capture by many phonons alone, into one final structure, and is the coefficient over √(3kT/m), with the density-of-states mass. It leaves out capture through excited or hydrogen-like states, other vibrations, Auger capture and light, so a real one can be far larger. The carrier is taken to be in its band, though many oxides trap holes by themselves. A host's atom between the sites, with an empty site beside it, has sometimes just swung aside by about 1 Å, with its bonds whole. A small v is a vacancy.", "notes_with_values_in_HSE06_unless_they_name_another_method": ["Some of these results are doubtful; see the notes after them."], "band_gap_eV": {"HSE06": 3.14, "DD-r²SCAN": 3.5, "HISS": 3.68, "r²SCAN": 2.61}, "level_above_valence_band_eV": {"HSE06": 0.79, "DD-r²SCAN": 0.82, "HISS": 0.91, "r²SCAN": 0.41}, "distance_between_the_minima_u½Å": {"HSE06": 1.11, "DD-r²SCAN": 1.08, "HISS": 1.1, "r²SCAN": 1.06}, "longest_move_of_an_atom_Å": {"HSE06": 0.15, "DD-r²SCAN": 0.14, "HISS": 0.14, "r²SCAN": 0.14}, "part_of_each_relaxation_energy_from_ions_beyond_the_cell_eV": 0.09, "states": [{"charge": 2, "net_spin_μB": 1, "structure_in_HSE06": "One As lies on a 4-fold site of Si, with 4 C at 1.87 to 1.91 Å. One C lies 0.73 Å from a 4-fold site of C, with 1 C at 1.30 Å and 2 Si at 1.83 to 1.84 Å. Those two atoms are 2.66 Å apart. Of the host's other atoms, these have drawn apart: Si–C from 1.88 to 2.65 Å and C–Si from 1.88 to 2.49 Å.", "relaxation_energy_eV": {"HSE06": 0.46, "DD-r²SCAN": 0.45, "HISS": 0.49, "r²SCAN": 0.41}, "phonon_energy_meV": {"HSE06": 53, "DD-r²SCAN": 55, "HISS": 57, "r²SCAN": 53}, "Huang_Rhys_factor": {"HSE06": 7.8, "DD-r²SCAN": 7.3, "HISS": 7.7, "r²SCAN": 6.8}}, {"charge": 1, "net_spin_μB": 2, "structure_in_HSE06": "One As lies on a 4-fold site of Si, with 4 C at 1.82 to 1.93 Å. One C lies 0.73 Å from a 4-fold site of C, with 1 C at 1.35 Å and 2 Si at 1.78 to 1.79 Å. Those two atoms are 2.66 Å apart. Of the host's other atoms, these have drawn apart: Si–C from 1.88 to 2.56 Å and C–Si from 1.88 to 2.60 Å.", "relaxation_energy_eV": {"HSE06": 0.55, "DD-r²SCAN": 0.55, "HISS": 0.61, "r²SCAN": 0.5}, "phonon_energy_meV": {"HSE06": 57, "DD-r²SCAN": 59, "HISS": 61, "r²SCAN": 57}, "Huang_Rhys_factor": {"HSE06": 8.7, "DD-r²SCAN": 8.6, "HISS": 9.2, "r²SCAN": 8.0}}], "electron_capture": {"reaction": "As_Si–C_i(+2) + e⁻ → As_Si–C_i(+1)", "centre": "attractive", "energy_released_eV": {"HSE06": 2.35, "DD-r²SCAN": 2.69, "HISS": 2.77, "r²SCAN": 2.2}, "barrier_rests_on_an_extended_curve_in": "HSE06, DD-r²SCAN, HISS and r²SCAN", "Marcus's_barrier_eV": {"HSE06": 1.68, "DD-r²SCAN": 2.38, "HISS": 2.26, "r²SCAN": 1.67}, "emitted_light_eV": {"HSE06": 1.8, "DD-r²SCAN": 2.13, "HISS": 2.16, "r²SCAN": 1.7}, "its_width_at_0_K_eV": {"HSE06": 0.44, "DD-r²SCAN": 0.45, "HISS": 0.48, "r²SCAN": 0.43}, "absorbed_light_that_frees_the_carrier_eV": {"HSE06": 2.81, "DD-r²SCAN": 3.14, "HISS": 3.26, "r²SCAN": 2.61}, "doubts_on_the_cross_section": "In HSE06 the capture releases over three times its relaxation energy, where one vibration gives far too little, and other routes usually take over. An attractive centre often captures much faster through its hydrogen-like states.", "direct_multiphonon_cross_section_at_300_K_cm²": {"HSE06": 9.6e-24, "DD-r²SCAN": "under 1e-24", "HISS": "under 1e-24", "r²SCAN": 3.6e-23}, "in_HSE06": {"coupling_eV_per_u½Å": 0.029, "coupling_taken_at": "As_Si–C_i(+1)", "Sommerfeld_factor_at_300_K": 19.0, "coefficient_at_300_K_cm³_per_s": 1.9e-16, "cross_section_cm²": {"150 K": 5.5e-24, "450 K": 3.7e-23}, "its_activation_energy_near_300_K_eV": 0.06}}, "hole_capture": {"reaction": "As_Si–C_i(+1) + h⁺ → As_Si–C_i(+2)", "centre": "repulsive", "energy_released_eV": {"HSE06": 0.79, "DD-r²SCAN": 0.82, "HISS": 0.91, "r²SCAN": 0.41}, "barrier_on_the_curves_eV": {"r²SCAN": 0.0}, "Marcus's_barrier_eV": {"HSE06": 0.04, "DD-r²SCAN": 0.05, "HISS": 0.06, "r²SCAN": 0.0}, "emitted_light_eV": {"HSE06": 0.33, "DD-r²SCAN": 0.37, "HISS": 0.42}, "absorbed_light_that_frees_the_carrier_eV": {"HSE06": 1.34, "DD-r²SCAN": 1.37, "HISS": 1.52, "r²SCAN": 0.91}, "doubts_on_the_cross_section": "With the coupling at As_Si–C_i(+1) instead, HSE06 gives 1.1e-21 cm².", "direct_multiphonon_cross_section_at_300_K_cm²": {"HSE06": 4.1e-19, "DD-r²SCAN": 2.8e-19, "HISS": 1.9e-19, "r²SCAN": 2.2e-18}, "its_range_among_the_hybrids_in_decades": 0.3, "in_HSE06": {"coupling_eV_per_u½Å": 0.012, "coupling_taken_at": "As_Si–C_i(+2)", "Sommerfeld_factor_at_300_K": 0.0028, "coefficient_at_300_K_cm³_per_s": 3.8e-12, "cross_section_cm²": {"150 K": 6.2e-20, "450 K": 1.1e-18}, "its_activation_energy_near_300_K_eV": 0.06}}, "agreement_between_methods": {"the_level_lies": {"in the gap's lower half": "HSE06, DD-r²SCAN, HISS and r²SCAN"}, "the_lower_barrier_on_the_curves_is": {"the hole's": "HSE06, DD-r²SCAN, HISS and r²SCAN"}, "the_electron's_capture_is": {"inverted": "HSE06, DD-r²SCAN, HISS and r²SCAN"}, "the_hole's_capture_is": {"inverted": "HSE06, DD-r²SCAN, HISS and r²SCAN"}, "range_of_λ_among_the_hybrids_as_percent_of_its_mean": 9}, "atoms_in_HSE06": {"orbital_that_takes_the_carrier": "By Löwdin's projections at x = 0.5 and one k-point, which can make like atoms differ, it has 41% on C1 (mostly p) and 20% on C2 (mostly p), and 3% on the half of the atoms that is furthest from the defect.", "bonds_and_near_distances_that_change_most_Å_from_+2_to_+1": ["Si3–C2 1.855 → 1.787", "Si2–C1 1.843 → 1.784", "C2–C1 1.300 → 1.352", "C2–As1 1.865 → 1.821", "Si1–C1 1.826 → 1.787", "Si4–C6 1.893 → 1.860"], "columns": "atom | place at x = 0, in Å from the defect's middle | move to x = 1, in Å | moments at x = 0 and 1, in μB | Bader charges likewise", "nearest_atoms": ["As1 | -1.16 0.65 0.12 | 0.03 0.02 -0.02 | 0.07 0.11 | 1.52 1.53", "C1 | 1.16 -0.65 -0.12 | 0.02 0.00 -0.02 | 0.27 0.57 | -1.16 -1.45", "C2 | 0.30 0.00 -0.85 | -0.10 -0.10 -0.04 | 0.28 0.51 | -0.99 -1.18", "Si1 | 0.69 -2.36 0.29 | 0.05 0.03 -0.05 | 0.04 0.10 | 2.89 2.90", "Si2 | 2.48 0.60 0.21 | -0.05 -0.03 0.04 | 0.05 0.10 | 2.88 2.90", "C3 | -2.59 -0.36 -0.55 | 0.00 0.02 0.00 | 0.04 0.03 | -2.33 -2.36", "C4 | -0.96 2.41 -0.54 | -0.01 0.03 0.00 | 0.00 0.04 | -2.32 -2.36", "C5 | -0.91 0.54 2.01 | 0.01 0.01 -0.01 | 0.00 0.00 | -2.31 -2.33", "Si3 | 0.59 -0.25 -2.67 | -0.05 -0.03 0.03 | 0.04 0.10 | 2.88 2.90", "C6 | 2.21 0.55 2.05 | 0.03 0.02 0.04 | -0.01 0.03 | -2.81 -2.86", "Si4 | 3.75 1.46 2.67 | 0.01 0.01 0.02 | 0.00 0.01 | 2.86 2.87"]}, "curves_in_HSE06": {"columns": "x | Q in u½Å | the cell's energy in eV above its own minimum, of As_Si–C_i(+2) | of As_Si–C_i(+1). Brackets mark a point that the curve leaves out, as one charge's electrons are changing their state there or before it, and a dash one that wasn't obtained.", "points": ["-2.63 | -2.93 | 2.583 | –", "-1.89 | -2.10 | 1.383 | (3.074)", "-1.21 | -1.34 | 0.588 | 1.983", "-0.57 | -0.64 | 0.137 | 1.080", "0.00 | 0.00 | 0.000 | 0.458", "0.25 | 0.28 | 0.027 | 0.262", "0.50 | 0.56 | 0.106 | 0.118", "0.75 | 0.83 | 0.229 | 0.030", "1.00 | 1.11 | 0.376 | 0.000", "1.54 | 1.72 | 0.793 | 0.145", "2.10 | 2.34 | (1.469) | 0.604", "2.67 | 2.97 | – | 1.398", "3.27 | 3.65 | – | 2.591"]}, "host_crystal": {"primitive_cell_Å": ["3.0779 0.0000 0.0000", "-1.5390 2.6655 0.0000", "0.0000 0.0000 10.0772"], "supercell_matrix": [[0, 4, 0], [2, -1, -1], [-5, -2, 0]], "nearest_image_Å": 12.3, "means_over_directions_in_r²SCAN": {"optical_permittivity": 6.64, "static_permittivity": 10.0, "mean_longitudinal_optical_phonon_meV": 121}, "masses_of_one_band_and_valley_in_HSE06": {"electron": {"density_of_states": 0.35, "harmonic_mean": 0.34}, "hole": {"density_of_states": 1.6, "harmonic_mean": 0.68}}}, "notes_on_the_results": {"notes_with_values_in_HSE06_unless_they_name_another_method": ["This As_Si–C_i(+2) lies 0.09 eV above the lowest that was found at that charge, which lies on the hexagonal site of Si. The level between the two charges' lowest states, which needs a change of site, is at 0.89 eV from the valence band's edge.", "In the search for starts As_Si–C_i(+1) had another spin within 0.1 eV, so its spin is undecided.", "In the search for starts this pair at +2 and +1 lay above its separated parts at every Fermi level, so there it isn't bound, and would last only while they can't move."]}, "run_times": ["HSE06 relaxation and search for lower electronic states in our DFT code, 4 runs (161 atoms): 27 to 39 s each on one H100.", "HSE06 in our DFT code: both charges' relaxations, the points of both curves, and the searches for lower electronic states (161 atoms): 212 s on one H100.", "HSE06 relaxation of the perfect supercell, and band edges in the primitive cell, in our DFT code (160 atoms): 12 s on one H200.", "HSE06 electron–phonon couplings with the band edges in our DFT code (161 atoms): 126 s on one H100.", "DD-r²SCAN in our DFT code: both charges' relaxations, the points of both curves, and the searches for lower electronic states (161 atoms): 258 s on one H100.", "DD-r²SCAN relaxation of the perfect supercell, and band edges in the primitive cell, in our DFT code (160 atoms): 15 s on one H100.", "HISS in our DFT code: both charges' relaxations, the points of both curves, and the searches for lower electronic states (161 atoms): 286 s on one H100.", "HISS relaxation of the perfect supercell, and band edges in the primitive cell, in our DFT code (160 atoms): 33 s on one H200.", "r²SCAN in our DFT code: both charges' relaxations, the points of both curves, and the searches for lower electronic states (161 atoms): 1,259 s on 32 vCPUs (AMD EPYC 9755).", "r²SCAN relaxation of the perfect supercell, and band edges in the primitive cell, in our DFT code (160 atoms): 17 s on 32 vCPUs (AMD EPYC)."]}